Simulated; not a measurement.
{"formula": "NiRh3", "space_group": "Pmmm", "property": "Bader charges", "method": {"name": "r²SCAN, with Bader's analysis of the density", "program": "our DFT code", "known_error": "In our tests on over 100 crystals, our DFT code's and VASP's mean charges of an element differed by 0.01 e in the median, and by about 0.3 e at most, in perchlorates, where our DFT code's match a calculation with all the electrons."}, "notes": ["Sites are numbered by element in the order of the structure's list, and are given only where an element's atoms differ by 0.05 e or more.", "A Bader charge is not an oxidation state: in a salt it's usually smaller, and in an alloy it also counts how the atoms share the space.", "Our own script averages the atoms' charges, and gives any maximum of the density on a bond between two like atoms of a non-metal or metalloid to those atoms.", "Electrons between the atoms, as in an electride, count as an atom's unless the density has a maximum there.", "The remaining notes are on the crystal's structure and ground state.", "r²SCAN can give a metal moments that are too large, or that the real one lacks, and can choose the wrong order."], "caution": "The crystal's structure or ground state is in some doubt; see the notes after the results.", "structure": {"cell": {"a": 2.666, "b": 3.715, "c": 5.28}, "sites": [["Ni", "1a", 0, 0, 0], ["Rh", "1c", 0, 0, 0.5], ["Rh", "2t", 0.5, 0.5, 0.2439]], "relaxed_in": "r²SCAN", "starting_structure": "a calculated one from the Alexandria database"}, "values": {"mean_charges_e": {"Ni": 0.22, "Rh": -0.07}, "charges_of_unlike_sites_e": {"Rh1": -0.03, "Rh2": -0.1}, "mean_basin_volumes_Å3": {"Ni": 10.5, "Rh": 13.9}}, "ground_state": {"method": "r²SCAN", "program": "our DFT code", "energy_above_hull_meV_per_atom": 36, "magnetic_order": "ferromagnetic"}, "notes_on_the_results": {"notes": ["The remaining notes are on the crystal's structure and ground state.", "Another structure of this formula, one built by analogy with a form of NiIr₃, in space group I4/mmm, lies 19 meV per atom below the crystal."]}, "run_times": {"this_property": ["Our DFT code, r²SCAN single point with Bader charges (4 atoms, 4,180 k-points, spin-polarised): 59 s on 16 vCPUs (Intel Xeon)."]}}